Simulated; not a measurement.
{"formula": "InSnVF6", "space_group": "P1", "property": "band gap", "method": {"name": "HSE06, without phonons or spin–orbit coupling, but for the values that name the coupling", "program": "dft", "known_error": "In our tests on 44 magnetic insulators of 3d metals, HSE06 missed the measured gap, mostly an edge of absorption, by 0.7 eV on average, and was usually too wide."}, "notes": ["The least direct gap is taken within one spin.", "HSE06's band edges were sought on its k-mesh, at points where the ground state's bands lie at or near their edges, and where its own levels pointed to a narrower gap. So a place that symmetry doesn't fix is usually taken from those bands, and is only rough.", "Excitations within a partly filled d shell can absorb light far below this gap.", "That is with the moments along c, and is only an estimate, since a magnet's band edges may be other states in the two methods.", "Coordinates of k are in the reciprocal axes of the conventional cell.", "The remaining notes are on the crystal's structure and ground state.", "r²SCAN+U+rVV10 can choose the wrong magnetic order, or give one to a crystal that really has none."], "caution": "The crystal's structure or ground state is in some doubt; see the notes after the results.", "structure": {"cell": {"a": 4.821, "b": 5.713, "c": 5.623, "alpha": 114.36, "beta": 88.95, "gamma": 91.22}, "sites": [["In", "1a", 0, 0, 0], ["Sn", "1a", 0.4684, 0.331, 0.6518], ["V", "1a", 0.5683, 0.6702, 0.3449], ["F", "1a", 0.2888, 0.8154, 0.2246], ["F", "1a", 0.3854, 0.7736, 0.6814], ["F", "1a", 0.3785, 0.3293, 0.2545], ["F", "1a", 0.7585, 0.0163, 0.4694], ["F", "1a", 0.7595, 0.5447, 0.016], ["F", "1a", 0.808, 0.5083, 0.514]], "relaxed_in": "r²SCAN+U+rVV10 (U = 1 eV on V)", "starting_structure": "a calculated one from the Alexandria database"}, "values": {"band_gap_eV": 3.0, "gap_type": "indirect", "valence_top_at": "near k = (0.19, −0.38, 0.33)", "conduction_bottom_at": "Γ", "least_direct_gap_eV": 3.08, "least_direct_gap_at": "near k = (0.19, −0.4, 0.26)", "band_gap_with_spin_orbit_eV": 3.0, "sizes_of_the_largest_moments_within_atomic_spheres_μB": {"V": 1.5}}, "ground_state": {"method": "r²SCAN+U+rVV10", "program": "dft", "energy_above_hull_meV_per_atom": 80, "band_gap_eV": 1.63, "band_gap_with_spin_orbit_eV": 1.63, "magnetic_order": "ferromagnetic", "kind_of_order_is_decided_in_this_method": false}, "notes_on_the_results": {"notes": ["Both edges belong to the majority spin.", "Spin–orbit coupling doesn't change the gap in r²SCAN+U+rVV10 on this structure, and so is taken not to change HSE06's.", "The remaining notes are on the crystal's structure and ground state.", "The crystal's relaxation moved far from the starting structure.", "The magnetic order is undecided, since the lowest states are too close to rank with confidence.", "The gap depends on the order: in r²SCAN+U+rVV10 and on the same k-points, another state, with opposed spins and no net moment, has a gap that is 0.08 eV wider."]}, "run_times": {"this_property": ["HSE06 single point with band energies (9 atoms, 60 k-points, bands at 9 k-points, spin-polarised): 70 s on 16 vCPUs (AMD EPYC)."]}}